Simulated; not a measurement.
{"formula": "LaZn2Ga", "space_group": "P6_3/mmc", "property": "Bader charges", "method": {"name": "r²SCAN, with Bader's analysis of the density", "program": "our DFT code", "known_error": "In our tests on over 100 crystals, our DFT code's and VASP's mean charges of an element differed by 0.01 e in the median, and by about 0.3 e at most, in perchlorates, where our DFT code's match a calculation with all the electrons."}, "notes": ["A Bader charge is not an oxidation state: in a salt it's usually smaller, and in an alloy it also counts how the atoms share the space.", "Our own script averages the atoms' charges, and gives any maximum of the density on a bond between two like atoms of a non-metal or metalloid to those atoms.", "Electrons between the atoms, as in an electride, count as an atom's unless the density has a maximum there."], "values": {"mean_charges_e": {"La": 1.4, "Zn": -0.41, "Ga": -0.58}, "mean_basin_volumes_Å3": {"La": 23.5, "Zn": 18.8, "Ga": 22.3}}, "structure": {"cell": {"a": 4.385, "c": 10.018}, "sites": [["La", "2c", "1/3", "2/3", 0.25], ["Zn", "4f", "1/3", "2/3", 0.5757], ["Ga", "2a", 0, 0, 0]], "relaxed_in": "r²SCAN", "starting_structure": "a calculated one from the Alexandria database"}, "ground_state": {"method": "r²SCAN", "program": "our DFT code", "energy_above_hull_meV_per_atom": 89, "magnetic_order": "none"}, "run_times": {"this_property": ["Our DFT code, r²SCAN single point with Bader charges (8 atoms, 605 k-points): 15 s on 4 vCPUs (AMD EPYC)."]}}